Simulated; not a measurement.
{"material": "amorphous P₀.₉B₀.₁O₂.₄ on 4H-SiC", "family": "amorphous insulators on GaN and silicon carbide", "design": {"channel": "4H-SiC", "host": "P", "guest": "B", "share": 0.1, "nitrogen": 0}, "what": "one periodic stack of amorphous P₀.₉B₀.₁O₂.₄ and 4H-SiC(0001), with two interfaces", "formula": "B3C120H24O84P27Si120", "method": "Quenched from the melt with the learned potential PET-MAD, and partly relaxed in r²SCAN with the channel's inner planes held. The barriers use this stack's line-up, HSE06 edges for the channel, and dielectric-dependent PBE0 edges for the vibrating glass. The channel is two mirrored halves, whose backs are capped with hydrogen and face each other across a gap.", "check_against_measurements": {"summary": "Barriers for holes were compared with 18 photoemission values from three groups, mostly of simple oxides on GaN. A change of insulator within one group's values was 0.63 eV off, against 1.03 eV for predicting no change, but among the metal oxides alone it was hardly better than predicting no change. Barriers for electrons failed the same check (1.6 eV off, no better than no change), and oxynitrides, the interface's own dipole and the other properties are unchecked.", "properties": {"barrier for holes": {"bar": "missed, with an error in a change of 0.63 eV, where 0.5 was allowed and predicting no change gives 1.03", "least_change_taken_as_resolved": "0.65 eV"}}, "failed": {"barrier for electrons": "an error in a change of 1.63 eV, against a bar of 0.50 and 1.60 for predicting no change"}}, "known_limit": "Against 12 measured cases on GaN and SiC, ten of this method's conduction edges were within about 0.8 eV, as often high as low. MgO's was about 3 eV too low, and that of an oxide of Al and Ti 1.5 eV too high. So a change in the barrier for electrons between insulators was no better than predicting none.", "caveats": ["By our own rule, a cell is partly crystallised if its cations' strongest Bragg peak is over half a perfect crystal's. Glassy ones have 0.15 to 0.4 of it, and some lie between.", "The hybrid's gaps of these glasses can miss those of real films by about 2 eV either way. Silica's is 9.9 eV against a measured 8.9 (Afanas'ev and Stesmans, 2000), and MgO's barriers on GaN are 2.3 eV for holes and 0.1 for electrons, against a measured 1.2 and 2.8 (Supardan and colleagues, 2019)."], "quench_ps": 13.8, "partly_crystallised": false, "strongest_bragg_peak_of_the_cations": 0.23, "barriers_ev": {"electrons": null, "holes": null}, "r2scan_gap_at_one_k_point_ev": 0.138, "largest_force_left_ev_angstrom": 1.084, "structure_from_learned_potential": {"lattice_angstrom": [[9.228, 5.328, 0.0], [-9.228, 5.328, 0.0], [0.0, 0.0, 50.091]], "sites_fractional": [["Si", 0.0011, 0.5011, 0.547], ["Si", 0.1711, 0.8342, 0.546], ["Si", 0.005, 0.0039, 0.5469], ["Si", 0.1671, 0.3305, 0.5465], ["Si", 0.3332, 0.6724, 0.5472], ["Si", 0.3314, 0.1669, 0.5442], ["Si", 0.5047, 0.5053, 0.5466], ["Si", 0.6673, 0.8306, 0.5459], ["Si", 0.4978, 0.9976, 0.5462], ["Si", 0.6609, 0.3286, 0.5477], ["Si", 0.8303, 0.6664, 0.5464], ["Si", 0.834, 0.1702, 0.5478], ["C", 0.1661, 0.6663, 0.5338], ["C", 0.3346, 0.0018, 0.5333], ["C", 0.1657, 0.1669, 0.5326], ["C", 0.3337, 0.5022, 0.5365], ["C", 0.502, 0.8335, 0.5341], ["C", 0.4995, 0.3355, 0.5346], ["C", 0.6677, 0.6672, 0.5327], ["C", 0.8352, 0.0016, 0.5361], ["C", 0.6657, 0.1654, 0.5351], ["C", 0.8306, 0.4978, 0.5358], ["C", 0.001, 0.8338, 0.5359], ["C", 0.0018, 0.3339, 0.535], ["Si", 0.1665, 0.6664, 0.4964], ["Si", 0.3336, 0.0002, 0.496], ["Si", 0.1659, 0.1665, 0.4957], ["Si", 0.3333, 0.5006, 0.4971], ["Si", 0.5003, 0.8332, 0.4965], ["Si", 0.5004, 0.3342, 0.4965], ["Si", 0.6666, 0.6665, 0.4959], ["Si", 0.8338, 0.0006, 0.4971], ["Si", 0.6665, 0.1664, 0.4969], ["Si", 0.8325, 0.4994, 0.4971], ["Si", 0.0002, 0.8335, 0.497], ["Si", 0.0003, 0.3333, 0.4969], ["C", 0.1667, 0.5, 0.4844], ["C", 0.3333, 0.8333, 0.4844], ["C", 0.1667, 1.0, 0.4844], ["C", 0.3333, 0.3333, 0.4844], ["C", 0.5, 0.6667, 0.4844], ["C", 0.5, 0.1667, 0.4844], ["C", 0.6667, 0.5, 0.4844], ["C", 0.8333, 0.8333, 0.4844], ["C", 0.6667, 1.0, 0.4844], ["C", 0.8333, 0.3333, 0.4844], ["C", 0.0, 0.6667, 0.4844], ["C", 0.0, 0.1667, 0.4844], ["Si", 0.1667, 0.5, 0.4466], ["Si", 0.3333, 0.8333, 0.4466], ["Si", 0.1667, 1.0, 0.4466], ["Si", 0.3333, 0.3333, 0.4466], ["Si", 0.5, 0.6667, 0.4466], ["Si", 0.5, 0.1667, 0.4466], ["Si", 0.6667, 0.5, 0.4466], ["Si", 0.8333, 0.8333, 0.4466], ["Si", 0.6667, 1.0, 0.4466], ["Si", 0.8333, 0.3333, 0.4466], ["Si", 0.0, 0.6667, 0.4466], ["Si", 0.0, 0.1667, 0.4466], ["C", 0.1667, 0.6667, 0.434], ["C", 0.3333, 0.0, 0.434], ["C", 0.1667, 0.1667, 0.434], ["C", 0.3333, 0.5, 0.434], ["C", 0.5, 0.8333, 0.434], ["C", 0.5, 0.3333, 0.434], ["C", 0.6667, 0.6667, 0.434], ["C", 0.8333, 0.0, 0.434], ["C", 0.6667, 0.1667, 0.434], ["C", 0.8333, 0.5, 0.434], ["C", 0.0, 0.8333, 0.434], ["C", 0.0, 0.3333, 0.434], ["Si", 0.1667, 0.6667, 0.3963], ["Si", 0.3333, 0.0, 0.3963], ["Si", 0.1667, 0.1667, 0.3963], ["Si", 0.3333, 0.5, 0.3963], ["Si", 0.5, 0.8333, 0.3963], ["Si", 0.5, 0.3333, 0.3963], ["Si", 0.6667, 0.6667, 0.3963], ["Si", 0.8333, 0.0, 0.3963], ["Si", 0.6667, 0.1667, 0.3963], ["Si", 0.8333, 0.5, 0.3963], ["Si", 0.0, 0.8333, 0.3963], ["Si", 0.0, 0.3333, 0.3963], ["C", 1.0, 0.5, 0.3838], ["C", 0.1667, 0.8333, 0.3838], ["C", 0.0, 0.0, 0.3838], ["C", 0.1667, 0.3333, 0.3838], ["C", 0.3333, 0.6667, 0.3838], ["C", 0.3333, 0.1667, 0.3838], ["C", 0.5, 0.5, 0.3838], ["C", 0.6667, 0.8333, 0.3838], ["C", 0.5, 1.0, 0.3838], ["C", 0.6667, 0.3333, 0.3838], ["C", 0.8333, 0.6667, 0.3838], ["C", 0.8333, 0.1667, 0.3838], ["Si", 1.0, 0.5, 0.346], ["Si", 0.1667, 0.8333, 0.346], ["Si", 0.0, 0.0, 0.346], ["Si", 0.1667, 0.3333, 0.346], ["Si", 0.3333, 0.6667, 0.346], ["Si", 0.3333, 0.1667, 0.346], ["Si", 0.5, 0.5, 0.346], ["Si", 0.6667, 0.8333, 0.346], ["Si", 0.5, 1.0, 0.346], ["Si", 0.6667, 0.3333, 0.346], ["Si", 0.8333, 0.6667, 0.346], ["Si", 0.8333, 0.1667, 0.346], ["C", 0.1667, 0.6667, 0.3334], ["C", 0.3333, 0.0, 0.3334], ["C", 0.1667, 0.1667, 0.3334], ["C", 0.3333, 0.5, 0.3334], ["C", 0.5, 0.8333, 0.3334], ["C", 0.5, 0.3333, 0.3334], ["C", 0.6667, 0.6667, 0.3334], ["C", 0.8333, 0.0, 0.3334], ["C", 0.6667, 0.1667, 0.3334], ["C", 0.8333, 0.5, 0.3334], ["C", 0.0, 0.8333, 0.3334], ["C", 0.0, 0.3333, 0.3334], ["H", 0.1667, 0.6667, 0.3121], ["H", 0.3333, 0.0, 0.3121], ["H", 0.1667, 0.1667, 0.3121], ["H", 0.3333, 0.5, 0.3121], ["H", 0.5, 0.8333, 0.3121], ["H", 0.5, 0.3333, 0.3121], ["H", 0.6667, 0.6667, 0.3121], ["H", 0.8333, 0.0, 0.3121], ["H", 0.6667, 0.1667, 0.3121], ["H", 0.8333, 0.5, 0.3121], ["H", 0.0, 0.8333, 0.3121], ["H", 0.0, 0.3333, 0.3121], ["Si", 0.0022, 0.4976, 0.0011], ["Si", 0.172, 0.8347, 0.001], ["Si", 0.9944, 0.9968, 0.9992], ["Si", 0.1626, 0.3336, 0.0], ["Si", 0.3342, 0.6697, 0.0005], ["Si", 0.3369, 0.1703, 0.0008], ["Si", 0.5012, 0.4965, 0.9997], ["Si", 0.6705, 0.8388, 0.0], ["Si", 0.4977, 0.9971, 0.0001], ["Si", 0.6617, 0.3328, 0.9999], ["Si", 0.8417, 0.6671, 0.9988], ["Si", 0.8385, 0.1746, 0.0007], ["C", 0.1669, 0.6663, 0.0132], ["C", 0.3353, 0.0026, 0.0131], ["C", 0.1647, 0.1653, 0.0109], ["C", 0.3345, 0.5007, 0.011], ["C", 0.5023, 0.8337, 0.0128], ["C", 0.5003, 0.3346, 0.0142], ["C", 0.6708, 0.668, 0.0103], ["C", 0.8346, 0.0041, 0.0127], ["C", 0.6655, 0.1663, 0.0111], ["C", 0.8331, 0.4981, 0.0116], ["C", 0.0032, 0.8348, 0.0118], ["C", 0.0018, 0.3348, 0.0146], ["Si", 0.1666, 0.6664, 0.0507], ["Si", 0.3338, 0.0007, 0.0506], ["Si", 0.1658, 0.1661, 0.0498], ["Si", 0.3334, 0.5001, 0.0499], ["Si", 0.5006, 0.8335, 0.0505], ["Si", 0.5002, 0.3336, 0.051], ["Si", 0.6676, 0.6667, 0.0496], ["Si", 0.8337, 0.001, 0.0504], ["Si", 0.6662, 0.1665, 0.0499], ["Si", 0.833, 0.4997, 0.05], ["Si", 0.0005, 0.8336, 0.0501], ["Si", 0.0004, 0.3335, 0.0512], ["C", 0.1667, 0.5, 0.0627], ["C", 0.3333, 0.8333, 0.0627], ["C", 0.1667, 1.0, 0.0627], ["C", 0.3333, 0.3333, 0.0627], ["C", 0.5, 0.6667, 0.0627], ["C", 0.5, 0.1667, 0.0627], ["C", 0.6667, 0.5, 0.0627], ["C", 0.8333, 0.8333, 0.0627], ["C", 0.6667, 1.0, 0.0627], ["C", 0.8333, 0.3333, 0.0627], ["C", 0.0, 0.6667, 0.0627], ["C", 0.0, 0.1667, 0.0627], ["Si", 0.1667, 0.5, 0.1005], ["Si", 0.3333, 0.8333, 0.1005], ["Si", 0.1667, 1.0, 0.1005], ["Si", 0.3333, 0.3333, 0.1005], ["Si", 0.5, 0.6667, 0.1005], ["Si", 0.5, 0.1667, 0.1005], ["Si", 0.6667, 0.5, 0.1005], ["Si", 0.8333, 0.8333, 0.1005], ["Si", 0.6667, 1.0, 0.1005], ["Si", 0.8333, 0.3333, 0.1005], ["Si", 0.0, 0.6667, 0.1005], ["Si", 0.0, 0.1667, 0.1005], ["C", 0.1667, 0.6667, 0.1131], ["C", 0.3333, 0.0, 0.1131], ["C", 0.1667, 0.1667, 0.1131], ["C", 0.3333, 0.5, 0.1131], ["C", 0.5, 0.8333, 0.1131], ["C", 0.5, 0.3333, 0.1131], ["C", 0.6667, 0.6667, 0.1131], ["C", 0.8333, 0.0, 0.1131], ["C", 0.6667, 0.1667, 0.1131], ["C", 0.8333, 0.5, 0.1131], ["C", 0.0, 0.8333, 0.1131], ["C", 0.0, 0.3333, 0.1131], ["Si", 0.1667, 0.6667, 0.1508], ["Si", 0.3333, 0.0, 0.1508], ["Si", 0.1667, 0.1667, 0.1508], ["Si", 0.3333, 0.5, 0.1508], ["Si", 0.5, 0.8333, 0.1508], ["Si", 0.5, 0.3333, 0.1508], ["Si", 0.6667, 0.6667, 0.1508], ["Si", 0.8333, 0.0, 0.1508], ["Si", 0.6667, 0.1667, 0.1508], ["Si", 0.8333, 0.5, 0.1508], ["Si", 0.0, 0.8333, 0.1508], ["Si", 0.0, 0.3333, 0.1508], ["C", 1.0, 0.5, 0.1633], ["C", 0.1667, 0.8333, 0.1633], ["C", 0.0, 0.0, 0.1633], ["C", 0.1667, 0.3333, 0.1633], ["C", 0.3333, 0.6667, 0.1633], ["C", 0.3333, 0.1667, 0.1633], ["C", 0.5, 0.5, 0.1633], ["C", 0.6667, 0.8333, 0.1633], ["C", 0.5, 1.0, 0.1633], ["C", 0.6667, 0.3333, 0.1633], ["C", 0.8333, 0.6667, 0.1633], ["C", 0.8333, 0.1667, 0.1633], ["Si", 1.0, 0.5, 0.2011], ["Si", 0.1667, 0.8333, 0.2011], ["Si", 0.0, 0.0, 0.2011], ["Si", 0.1667, 0.3333, 0.2011], ["Si", 0.3333, 0.6667, 0.2011], ["Si", 0.3333, 0.1667, 0.2011], ["Si", 0.5, 0.5, 0.2011], ["Si", 0.6667, 0.8333, 0.2011], ["Si", 0.5, 1.0, 0.2011], ["Si", 0.6667, 0.3333, 0.2011], ["Si", 0.8333, 0.6667, 0.2011], ["Si", 0.8333, 0.1667, 0.2011], ["C", 0.1667, 0.6667, 0.2137], ["C", 0.3333, 0.0, 0.2137], ["C", 0.1667, 0.1667, 0.2137], ["C", 0.3333, 0.5, 0.2137], ["C", 0.5, 0.8333, 0.2137], ["C", 0.5, 0.3333, 0.2137], ["C", 0.6667, 0.6667, 0.2137], ["C", 0.8333, 0.0, 0.2137], ["C", 0.6667, 0.1667, 0.2137], ["C", 0.8333, 0.5, 0.2137], ["C", 0.0, 0.8333, 0.2137], ["C", 0.0, 0.3333, 0.2137], ["H", 0.1667, 0.6667, 0.235], ["H", 0.3333, 0.0, 0.235], ["H", 0.1667, 0.1667, 0.235], ["H", 0.3333, 0.5, 0.235], ["H", 0.5, 0.8333, 0.235], ["H", 0.5, 0.3333, 0.235], ["H", 0.6667, 0.6667, 0.235], ["H", 0.8333, 0.0, 0.235], ["H", 0.6667, 0.1667, 0.235], ["H", 0.8333, 0.5, 0.235], ["H", 0.0, 0.8333, 0.235], ["H", 0.0, 0.3333, 0.235], ["O", 0.7488, 0.5516, 0.7494], ["P", 0.5813, 0.2156, 0.792], ["O", 0.5501, 0.5593, 0.7762], ["O", 0.4719, 0.9744, 0.5787], ["P", 0.4947, 0.3275, 0.9535], ["O", 0.0292, 0.7903, 0.9251], ["O", 0.4989, 0.4672, 0.9671], ["P", 0.3459, 0.4962, 0.651], ["O", 0.6696, 0.8052, 0.5787], ["O", 0.0641, 0.8615, 0.6344], ["O", 0.0233, 0.6214, 0.6183], ["O", 0.1177, 0.0797, 0.7122], ["P", 0.6262, 0.7764, 0.6464], ["O", 0.8789, 0.672, 0.9666], ["O", 0.6986, 0.8065, 0.7554], ["O", 0.7179, 0.4373, 0.6229], ["O", 0.4312, 0.6818, 0.7536], ["P", 0.1551, 0.661, 0.7324], ["O", 0.12, 0.4953, 0.7319], ["O", 0.0034, 0.502, 0.5789], ["O", 0.0601, 0.6676, 0.7084], ["O", 0.8636, 0.2086, 0.9685], ["P", 0.3188, 0.0163, 0.8856], ["P", 0.5995, 0.458, 0.7586], ["O", 0.0017, 0.239, 0.7198], ["O", 0.4846, 0.091, 0.7761], ["O", 0.5568, 0.776, 0.799], ["P", 0.025, 0.5866, 0.6806], ["O", 0.629, 0.3019, 0.5797], ["O", 0.2898, 0.5193, 0.6257], ["O", 0.1715, 0.301, 0.5798], ["P", 0.0725, 0.8791, 0.8978], ["O", 0.2257, 0.0863, 0.8103], ["O", 0.2622, 0.4307, 0.6753], ["O", 0.5685, 0.8547, 0.7194], ["O", 0.8362, 0.1872, 0.5799], ["P", 0.0463, 0.7237, 0.6427], ["O", 0.5002, 0.1908, 0.8239], ["O", 0.3034, 0.1009, 0.8591], ["O", 0.5763, 0.8494, 0.6281], ["O", 0.1569, 0.701, 0.6616], ["B", 0.4371, 0.7571, 0.7312], ["O", 0.9596, 0.9716, 0.9666], ["O", 0.2122, 0.0363, 0.9059], ["O", 0.8398, 0.3529, 0.7318], ["O", 0.5347, 0.5329, 0.5795], ["O", 0.8385, 0.0324, 0.9282], ["P", 0.8648, 0.6806, 0.9354], ["P", 0.629, 0.2942, 0.6115], ["O", 0.9983, 0.3171, 0.7666], ["P", 0.5583, 0.7082, 0.7741], ["O", 0.1995, 0.8402, 0.5781], ["P", 0.9932, 0.184, 0.7797], ["P", 0.1792, 0.1675, 0.5909], ["O", 0.0391, 0.0314, 0.5803], ["O", 0.0079, 0.4787, 0.9686], ["O", 0.1358, 0.7156, 0.7575], ["O", 0.4697, 0.9687, 0.9675], ["P", 0.8388, 0.2014, 0.6118], ["O", 0.6012, 0.367, 0.786], ["P", 0.9718, 0.3498, 0.7359], ["B", 0.9884, 0.496, 0.6061], ["O", 0.9197, 0.6285, 0.6645], ["P", 0.3534, 0.1672, 0.8315], ["O", 0.1874, 0.8527, 0.8804], ["P", 0.3577, 0.2255, 0.6405], ["P", 0.3324, 0.8311, 0.9545], ["O", 0.3149, 0.1288, 0.6628], ["P", 0.8217, 0.9245, 0.9474], ["O", 0.3122, 0.7373, 0.7195], ["O", 0.7336, 0.2469, 0.8005], ["O", 0.3102, 0.1672, 0.577], ["O", 0.4827, 0.3192, 0.9248], ["O", 0.9872, 0.436, 0.6811], ["O", 0.3347, 0.696, 0.9679], ["O", 0.4999, 0.6318, 0.6593], ["O", 0.3605, 0.1934, 0.9683], ["O", 0.8747, 0.1026, 0.6247], ["O", 0.9419, 0.3654, 0.6184], ["P", 0.0046, 0.0936, 0.7248], ["O", 0.7935, 0.5446, 0.9214], ["O", 0.9528, 0.8732, 0.8832], ["O", 0.324, 0.8256, 0.9258], ["O", 0.687, 0.8623, 0.9673], ["O", 0.4678, 0.0591, 0.8902], ["O", 0.199, 0.834, 0.9686], ["O", 0.9387, 0.2996, 0.8317], ["O", 0.4756, 0.3591, 0.7419], ["P", 0.6706, 0.6714, 0.592], ["O", 0.8444, 0.9656, 0.7187], ["O", 0.6823, 0.0553, 0.8358], ["O", 0.3316, 0.3036, 0.828], ["O", 0.3261, 0.8506, 0.6214], ["O", 0.4204, 0.3887, 0.6409], ["O", 0.1408, 0.2557, 0.7953], ["O", 0.8675, 0.0985, 0.7979], ["O", 0.207, 0.172, 0.6203], ["O", 0.0101, 0.0898, 0.7579], ["O", 0.7508, 0.8386, 0.6641], ["B", 0.2211, 0.2168, 0.8097], ["O", 0.7917, 0.7776, 0.9335], ["O", 0.1351, 0.3335, 0.9677], ["P", 0.7092, 0.9328, 0.7371], ["P", 0.3346, 0.841, 0.5929], ["O", 0.6327, 0.3303, 0.9673], ["O", 0.7329, 0.0645, 0.7504], ["O", 0.4646, 0.2065, 0.6195], ["O", 0.677, 0.676, 0.6212], ["P", 0.0018, 0.341, 0.9539], ["O", 0.334, 0.7037, 0.5795], ["P", 0.8015, 0.1784, 0.8225], ["O", 0.8062, 0.6704, 0.5793], ["O", 0.6804, 0.18, 0.617], ["O", 0.0049, 0.3482, 0.9253]]}, "structure_after_r2scan": {"lattice_angstrom": [[9.228, 5.328, 0.0], [-9.228, 5.328, 0.0], [0.0, 0.0, 50.091]], "sites_fractional": [["Si", 0.0015, 0.5015, 0.5474], ["Si", 0.1707, 0.8341, 0.5463], ["Si", 0.0044, 0.003, 0.5472], ["Si", 0.1665, 0.3299, 0.547], ["Si", 0.3331, 0.6726, 0.5474], ["Si", 0.3316, 0.1668, 0.5445], ["Si", 0.505, 0.5053, 0.547], ["Si", 0.6672, 0.8304, 0.5462], ["Si", 0.4978, 0.998, 0.5466], ["Si", 0.6607, 0.328, 0.5481], ["Si", 0.8304, 0.6662, 0.5468], ["Si", 0.8335, 0.1704, 0.5482], ["C", 0.166, 0.6664, 0.5337], ["C", 0.3344, 0.0019, 0.5334], ["C", 0.1657, 0.1667, 0.5327], ["C", 0.3336, 0.502, 0.5368], ["C", 0.5023, 0.8338, 0.5342], ["C", 0.4996, 0.3354, 0.5347], ["C", 0.6678, 0.6671, 0.5327], ["C", 0.8351, 0.002, 0.5362], ["C", 0.6656, 0.1654, 0.5351], ["C", 0.8306, 0.4976, 0.536], ["C", 0.0008, 0.8334, 0.5359], ["C", 0.0016, 0.3339, 0.5351], ["Si", 0.1666, 0.6664, 0.4967], ["Si", 0.3336, 0.0002, 0.4963], ["Si", 0.1659, 0.1664, 0.496], ["Si", 0.3332, 0.5005, 0.4975], ["Si", 0.5004, 0.8333, 0.4968], ["Si", 0.5004, 0.3341, 0.4968], ["Si", 0.6666, 0.6664, 0.4961], ["Si", 0.8338, 0.0007, 0.4974], ["Si", 0.6664, 0.1662, 0.4971], ["Si", 0.8324, 0.4992, 0.4974], ["Si", 0.0002, 0.8333, 0.4972], ["Si", 0.0004, 0.3333, 0.4972], ["C", 0.1667, 0.5, 0.4844], ["C", 0.3333, 0.8333, 0.4844], ["C", 0.1667, 1.0, 0.4844], ["C", 0.3333, 0.3333, 0.4844], ["C", 0.5, 0.6667, 0.4844], ["C", 0.5, 0.1667, 0.4844], ["C", 0.6667, 0.5, 0.4844], ["C", 0.8333, 0.8333, 0.4844], ["C", 0.6667, 1.0, 0.4844], ["C", 0.8333, 0.3333, 0.4844], ["C", 0.0, 0.6667, 0.4844], ["C", 0.0, 0.1667, 0.4844], ["Si", 0.1667, 0.5, 0.4466], ["Si", 0.3333, 0.8333, 0.4466], ["Si", 0.1667, 1.0, 0.4466], ["Si", 0.3333, 0.3333, 0.4466], ["Si", 0.5, 0.6667, 0.4466], ["Si", 0.5, 0.1667, 0.4466], ["Si", 0.6667, 0.5, 0.4466], ["Si", 0.8333, 0.8333, 0.4466], ["Si", 0.6667, 1.0, 0.4466], ["Si", 0.8333, 0.3333, 0.4466], ["Si", 0.0, 0.6667, 0.4466], ["Si", 0.0, 0.1667, 0.4466], ["C", 0.1667, 0.6667, 0.434], ["C", 0.3333, 0.0, 0.434], ["C", 0.1667, 0.1667, 0.434], ["C", 0.3333, 0.5, 0.434], ["C", 0.5, 0.8333, 0.434], ["C", 0.5, 0.3333, 0.434], ["C", 0.6667, 0.6667, 0.434], ["C", 0.8333, 0.0, 0.434], ["C", 0.6667, 0.1667, 0.434], ["C", 0.8333, 0.5, 0.434], ["C", 0.0, 0.8333, 0.434], ["C", 0.0, 0.3333, 0.434], ["Si", 0.1667, 0.6667, 0.3963], ["Si", 0.3333, 0.0, 0.3963], ["Si", 0.1667, 0.1667, 0.3963], ["Si", 0.3333, 0.5, 0.3963], ["Si", 0.5, 0.8333, 0.3963], ["Si", 0.5, 0.3333, 0.3963], ["Si", 0.6667, 0.6667, 0.3963], ["Si", 0.8333, 0.0, 0.3963], ["Si", 0.6667, 0.1667, 0.3963], ["Si", 0.8333, 0.5, 0.3963], ["Si", 0.0, 0.8333, 0.3963], ["Si", 0.0, 0.3333, 0.3963], ["C", 1.0, 0.5, 0.3838], ["C", 0.1667, 0.8333, 0.3838], ["C", 0.0, 0.0, 0.3838], ["C", 0.1667, 0.3333, 0.3838], ["C", 0.3333, 0.6667, 0.3838], ["C", 0.3333, 0.1667, 0.3838], ["C", 0.5, 0.5, 0.3838], ["C", 0.6667, 0.8333, 0.3838], ["C", 0.5, 1.0, 0.3838], ["C", 0.6667, 0.3333, 0.3838], ["C", 0.8333, 0.6667, 0.3838], ["C", 0.8333, 0.1667, 0.3838], ["Si", 1.0, 0.5, 0.346], ["Si", 0.1667, 0.8333, 0.346], ["Si", 0.0, 0.0, 0.346], ["Si", 0.1667, 0.3333, 0.346], ["Si", 0.3333, 0.6667, 0.346], ["Si", 0.3333, 0.1667, 0.346], ["Si", 0.5, 0.5, 0.346], ["Si", 0.6667, 0.8333, 0.346], ["Si", 0.5, 1.0, 0.346], ["Si", 0.6667, 0.3333, 0.346], ["Si", 0.8333, 0.6667, 0.346], ["Si", 0.8333, 0.1667, 0.346], ["C", 0.1667, 0.6667, 0.3334], ["C", 0.3333, 0.0, 0.3334], ["C", 0.1667, 0.1667, 0.3334], ["C", 0.3333, 0.5, 0.3334], ["C", 0.5, 0.8333, 0.3334], ["C", 0.5, 0.3333, 0.3334], ["C", 0.6667, 0.6667, 0.3334], ["C", 0.8333, 0.0, 0.3334], ["C", 0.6667, 0.1667, 0.3334], ["C", 0.8333, 0.5, 0.3334], ["C", 0.0, 0.8333, 0.3334], ["C", 0.0, 0.3333, 0.3334], ["H", 0.1667, 0.6667, 0.3121], ["H", 0.3333, 0.0, 0.3121], ["H", 0.1667, 0.1667, 0.3121], ["H", 0.3333, 0.5, 0.3121], ["H", 0.5, 0.8333, 0.3121], ["H", 0.5, 0.3333, 0.3121], ["H", 0.6667, 0.6667, 0.3121], ["H", 0.8333, 0.0, 0.3121], ["H", 0.6667, 0.1667, 0.3121], ["H", 0.8333, 0.5, 0.3121], ["H", 0.0, 0.8333, 0.3121], ["H", 0.0, 0.3333, 0.3121], ["Si", 0.0013, 0.4972, 0.001], ["Si", 0.1712, 0.8343, 0.0007], ["Si", 0.9931, 0.9959, 0.999], ["Si", 0.1621, 0.333, 0.9999], ["Si", 0.3337, 0.6696, 0.0004], ["Si", 0.3362, 0.1697, 0.0008], ["Si", 0.5008, 0.4963, 0.9997], ["Si", 0.6693, 0.8379, 0.0001], ["Si", 0.4974, 0.9969, 0.0002], ["Si", 0.6613, 0.3323, 0.9999], ["Si", 0.8412, 0.667, 0.9986], ["Si", 0.8377, 0.1736, 0.0007], ["C", 0.166, 0.6659, 0.0132], ["C", 0.3346, 0.0023, 0.0131], ["C", 0.164, 0.1647, 0.0108], ["C", 0.334, 0.5005, 0.0109], ["C", 0.5018, 0.8333, 0.0129], ["C", 0.4998, 0.3341, 0.0143], ["C", 0.6702, 0.6676, 0.0104], ["C", 0.8337, 0.0035, 0.0128], ["C", 0.6653, 0.1661, 0.0112], ["C", 0.8327, 0.4979, 0.0117], ["C", 0.0029, 0.8347, 0.0118], ["C", 0.0013, 0.3344, 0.0147], ["Si", 0.1663, 0.6662, 0.0505], ["Si", 0.3336, 0.0006, 0.0504], ["Si", 0.1655, 0.1658, 0.0496], ["Si", 0.3333, 0.5001, 0.0497], ["Si", 0.5005, 0.8334, 0.0503], ["Si", 0.5001, 0.3335, 0.0509], ["Si", 0.6675, 0.6665, 0.0494], ["Si", 0.8336, 0.001, 0.0503], ["Si", 0.666, 0.1663, 0.0498], ["Si", 0.8329, 0.4995, 0.0499], ["Si", 0.0007, 0.8337, 0.0499], ["Si", 0.0003, 0.3334, 0.0511], ["C", 0.1667, 0.5, 0.0627], ["C", 0.3333, 0.8333, 0.0627], ["C", 0.1667, 1.0, 0.0627], ["C", 0.3333, 0.3333, 0.0627], ["C", 0.5, 0.6667, 0.0627], ["C", 0.5, 0.1667, 0.0627], ["C", 0.6667, 0.5, 0.0627], ["C", 0.8333, 0.8333, 0.0627], ["C", 0.6667, 1.0, 0.0627], ["C", 0.8333, 0.3333, 0.0627], ["C", 0.0, 0.6667, 0.0627], ["C", 0.0, 0.1667, 0.0627], ["Si", 0.1667, 0.5, 0.1005], ["Si", 0.3333, 0.8333, 0.1005], ["Si", 0.1667, 1.0, 0.1005], ["Si", 0.3333, 0.3333, 0.1005], ["Si", 0.5, 0.6667, 0.1005], ["Si", 0.5, 0.1667, 0.1005], ["Si", 0.6667, 0.5, 0.1005], ["Si", 0.8333, 0.8333, 0.1005], ["Si", 0.6667, 1.0, 0.1005], ["Si", 0.8333, 0.3333, 0.1005], ["Si", 0.0, 0.6667, 0.1005], ["Si", 0.0, 0.1667, 0.1005], ["C", 0.1667, 0.6667, 0.1131], ["C", 0.3333, 0.0, 0.1131], ["C", 0.1667, 0.1667, 0.1131], ["C", 0.3333, 0.5, 0.1131], ["C", 0.5, 0.8333, 0.1131], ["C", 0.5, 0.3333, 0.1131], ["C", 0.6667, 0.6667, 0.1131], ["C", 0.8333, 0.0, 0.1131], ["C", 0.6667, 0.1667, 0.1131], ["C", 0.8333, 0.5, 0.1131], ["C", 0.0, 0.8333, 0.1131], ["C", 0.0, 0.3333, 0.1131], ["Si", 0.1667, 0.6667, 0.1508], ["Si", 0.3333, 0.0, 0.1508], ["Si", 0.1667, 0.1667, 0.1508], ["Si", 0.3333, 0.5, 0.1508], ["Si", 0.5, 0.8333, 0.1508], ["Si", 0.5, 0.3333, 0.1508], ["Si", 0.6667, 0.6667, 0.1508], ["Si", 0.8333, 0.0, 0.1508], ["Si", 0.6667, 0.1667, 0.1508], ["Si", 0.8333, 0.5, 0.1508], ["Si", 0.0, 0.8333, 0.1508], ["Si", 0.0, 0.3333, 0.1508], ["C", 1.0, 0.5, 0.1633], ["C", 0.1667, 0.8333, 0.1633], ["C", 0.0, 0.0, 0.1633], ["C", 0.1667, 0.3333, 0.1633], ["C", 0.3333, 0.6667, 0.1633], ["C", 0.3333, 0.1667, 0.1633], ["C", 0.5, 0.5, 0.1633], ["C", 0.6667, 0.8333, 0.1633], ["C", 0.5, 1.0, 0.1633], ["C", 0.6667, 0.3333, 0.1633], ["C", 0.8333, 0.6667, 0.1633], ["C", 0.8333, 0.1667, 0.1633], ["Si", 1.0, 0.5, 0.2011], ["Si", 0.1667, 0.8333, 0.2011], ["Si", 0.0, 0.0, 0.2011], ["Si", 0.1667, 0.3333, 0.2011], ["Si", 0.3333, 0.6667, 0.2011], ["Si", 0.3333, 0.1667, 0.2011], ["Si", 0.5, 0.5, 0.2011], ["Si", 0.6667, 0.8333, 0.2011], ["Si", 0.5, 1.0, 0.2011], ["Si", 0.6667, 0.3333, 0.2011], ["Si", 0.8333, 0.6667, 0.2011], ["Si", 0.8333, 0.1667, 0.2011], ["C", 0.1667, 0.6667, 0.2137], ["C", 0.3333, 0.0, 0.2137], ["C", 0.1667, 0.1667, 0.2137], ["C", 0.3333, 0.5, 0.2137], ["C", 0.5, 0.8333, 0.2137], ["C", 0.5, 0.3333, 0.2137], ["C", 0.6667, 0.6667, 0.2137], ["C", 0.8333, 0.0, 0.2137], ["C", 0.6667, 0.1667, 0.2137], ["C", 0.8333, 0.5, 0.2137], ["C", 0.0, 0.8333, 0.2137], ["C", 0.0, 0.3333, 0.2137], ["H", 0.1667, 0.6667, 0.235], ["H", 0.3333, 0.0, 0.235], ["H", 0.1667, 0.1667, 0.235], ["H", 0.3333, 0.5, 0.235], ["H", 0.5, 0.8333, 0.235], ["H", 0.5, 0.3333, 0.235], ["H", 0.6667, 0.6667, 0.235], ["H", 0.8333, 0.0, 0.235], ["H", 0.6667, 0.1667, 0.235], ["H", 0.8333, 0.5, 0.235], ["H", 0.0, 0.8333, 0.235], ["H", 0.0, 0.3333, 0.235], ["O", 0.6402, 0.4993, 0.7436], ["P", 0.597, 0.2042, 0.7924], ["O", 0.5464, 0.5396, 0.7876], ["O", 0.4716, 0.977, 0.579], ["P", 0.4944, 0.327, 0.9534], ["O", 0.0234, 0.7881, 0.9244], ["O", 0.4991, 0.4666, 0.9672], ["P", 0.3297, 0.4994, 0.6456], ["O", 0.6703, 0.8043, 0.5786], ["O", 0.0785, 0.8595, 0.6397], ["O", 0.0179, 0.6237, 0.6182], ["O", 0.0825, 0.0195, 0.7141], ["P", 0.6082, 0.785, 0.6462], ["O", 0.8808, 0.6744, 0.9668], ["O", 0.6724, 0.7827, 0.7668], ["O", 0.7203, 0.4416, 0.6222], ["O", 0.4084, 0.6269, 0.759], ["P", 0.1364, 0.5999, 0.7328], ["O", 0.0989, 0.436, 0.7284], ["O", 0.0085, 0.5062, 0.579], ["O", 0.0538, 0.6261, 0.7086], ["O", 0.8627, 0.2076, 0.9685], ["P", 0.2975, 0.004, 0.8815], ["P", 0.542, 0.4193, 0.7656], ["O", 0.9631, 0.1766, 0.7205], ["O", 0.5075, 0.0843, 0.775], ["O", 0.4935, 0.7306, 0.806], ["P", 0.0109, 0.554, 0.6801], ["O", 0.6273, 0.2985, 0.5799], ["O", 0.2845, 0.5231, 0.6191], ["O", 0.167, 0.2961, 0.58], ["P", 0.0538, 0.8579, 0.8946], ["O", 0.2396, 0.0767, 0.8029], ["O", 0.236, 0.4235, 0.6681], ["O", 0.5493, 0.8116, 0.7269], ["O", 0.8341, 0.1893, 0.5802], ["P", 0.0483, 0.714, 0.645], ["O", 0.5023, 0.1667, 0.8229], ["O", 0.2801, 0.0554, 0.8518], ["O", 0.5753, 0.8566, 0.6247], ["O", 0.1486, 0.6667, 0.6615], ["B", 0.4182, 0.7044, 0.7367], ["O", 0.9553, 0.9695, 0.9666], ["O", 0.1805, 0.0263, 0.8989], ["O", 0.8213, 0.3151, 0.7316], ["O", 0.5365, 0.5323, 0.5797], ["O", 0.8309, 0.0276, 0.9281], ["P", 0.8626, 0.6783, 0.9352], ["P", 0.6304, 0.2964, 0.6119], ["O", 0.9812, 0.282, 0.7662], ["P", 0.5249, 0.6709, 0.7827], ["O", 0.1994, 0.8418, 0.5784], ["P", 0.9897, 0.1604, 0.7812], ["P", 0.1773, 0.1643, 0.5913], ["O", 0.0383, 0.0276, 0.5805], ["O", 0.0068, 0.4773, 0.9685], ["O", 0.1054, 0.6387, 0.7585], ["O", 0.4703, 0.9692, 0.9676], ["P", 0.8412, 0.2047, 0.6122], ["O", 0.6226, 0.3583, 0.7864], ["P", 0.9463, 0.299, 0.7353], ["B", 0.991, 0.5, 0.6063], ["O", 0.9183, 0.6179, 0.6658], ["P", 0.3525, 0.1446, 0.8264], ["O", 0.1753, 0.8323, 0.8802], ["P", 0.3617, 0.239, 0.6405], ["P", 0.334, 0.8323, 0.9543], ["O", 0.328, 0.157, 0.6647], ["P", 0.817, 0.9208, 0.9471], ["O", 0.298, 0.6808, 0.7227], ["O", 0.7458, 0.2368, 0.8032], ["O", 0.3095, 0.1669, 0.5773], ["O", 0.4828, 0.3197, 0.9249], ["O", 0.9537, 0.3998, 0.6781], ["O", 0.3353, 0.6969, 0.9679], ["O", 0.4749, 0.6379, 0.6563], ["O", 0.36, 0.1931, 0.9683], ["O", 0.8805, 0.1068, 0.6243], ["O", 0.9427, 0.3685, 0.6184], ["P", 0.9753, 0.038, 0.728], ["O", 0.7872, 0.5377, 0.9229], ["O", 0.9219, 0.8234, 0.8807], ["O", 0.3282, 0.8273, 0.9257], ["O", 0.6836, 0.8604, 0.9675], ["O", 0.4449, 0.0619, 0.8897], ["O", 0.2001, 0.8345, 0.9684], ["O", 0.9497, 0.2896, 0.8344], ["O", 0.3877, 0.3056, 0.7635], ["P", 0.6715, 0.6717, 0.5926], ["O", 0.8155, 0.9039, 0.7262], ["O", 0.6935, 0.048, 0.8395], ["O", 0.342, 0.2862, 0.8242], ["O", 0.3244, 0.8503, 0.6216], ["O", 0.417, 0.3995, 0.6367], ["O", 0.1415, 0.2431, 0.7946], ["O", 0.8715, 0.0819, 0.8012], ["O", 0.2043, 0.1666, 0.6207], ["O", 0.0001, 0.0569, 0.7605], ["O", 0.7213, 0.8441, 0.6663], ["B", 0.2426, 0.2126, 0.8026], ["O", 0.7864, 0.7731, 0.9339], ["O", 0.1336, 0.3321, 0.9675], ["P", 0.6883, 0.8936, 0.7446], ["P", 0.3348, 0.8425, 0.5932], ["O", 0.6313, 0.3284, 0.9674], ["O", 0.7241, 0.0367, 0.754], ["O", 0.467, 0.2104, 0.6203], ["O", 0.677, 0.6781, 0.6216], ["P", 0.0003, 0.3396, 0.9538], ["O", 0.3352, 0.7077, 0.5794], ["P", 0.812, 0.1681, 0.8256], ["O", 0.807, 0.6707, 0.5795], ["O", 0.6833, 0.1836, 0.618], ["O", 0.0026, 0.3463, 0.9252]]}, "definitions": "The barrier for holes is the channel's valence edge less the insulator's, and that for electrons is the insulator's conduction edge less the channel's. By our own rule, the glass's valence edge passes over one filled level for every 20 anions, which in oxides usually puts it 0.2 to 0.7 eV under the highest, and with nitrogen can put it further. Its conduction edge passes over up to as many empty levels that are spread over fewer than ten atoms.", "notes_on_the_results": {"why_null": "Most of this design's stacks have no gap, so charge can cross their interfaces and pin the line-up. The mean barriers are left null, as are those of each stack with no gap."}, "run_times": ["r²SCAN and HSE06 on the channel's crystal (8 atoms): 8 s on 16 vCPUs (Intel Xeon).", "melt, quench and vibrations of the glass with PET-MAD, 6 runs (109 atoms): 2,769 to 3,545 s each on 4 vCPUs (AMD EPYC).", "r²SCAN relaxation of the glass in the DFT code, 5 runs (109 atoms): 585 to 1,845 s each on 16 vCPUs (AMD EPYC, Intel Xeon).", "levels of the glass in the DFT code, once with HSE06 and twice with dielectric-dependent PBE0, 5 runs (109 atoms): 256 to 562 s each on 16 vCPUs (AMD EPYC, Intel Xeon).", "r²SCAN relaxation of the glass in the DFT code, with no result: 3,229 s on 16 vCPUs (Intel Xeon).", "melt and quench of the insulator on the channel with PET-MAD, 10 runs (282 atoms): 1,109 to 1,612 s each on 16 vCPUs (AMD EPYC, Intel Xeon).", "r²SCAN relaxation of the stack in the DFT code, 10 runs (378 atoms): 290 to 969 s each on 16 vCPUs (AMD EPYC, Intel Xeon)."]}